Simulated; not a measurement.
{"formula": "BaH2SiP4O14", "space_group": "P-1", "property": "lattice thermal conductivity", "of": {"temperature_K": 300}, "method": {"name": "the phonons' Boltzmann equation with three-phonon, four-phonon and isotope scattering, and wave-like tunnelling between branches, on forces from r²SCAN", "program": "The DFT code, phono3py 4.13 and FourPhonon 1.3, with our own scripts for the force constants", "known_error": "In our test of r²SCAN near 300 K on 44 crystals that are bonded in three dimensions, it lay typically 13% above single crystals' measured values and 50% above polycrystals', and one in ten was off by a factor of 2. None of those was a metal or a magnet, or held hydrogen."}, "notes": ["The conductivity is a mean over directions, for the perfect lattice as it is at 0 K, whether or not that survives to this temperature.", "The force constants were fitted to the forces in 142 randomly displaced supercells, with Born charges found by perturbation theory with r²SCAN.", "The strongest bonds set the cubic forces' share, which says little of a loosely held atom.", "The carriers' medians are weighted by the heat that each mode carries, and that of the free path needn't be the product of the other two. These medians follow whichever modes still carry the heat, so more scattering can raise them.", "The carriers' speed along a direction is only its part that way, and the figures that name no direction are of the mean.", "Branches are counted from the lowest at each wavevector.", "The phonons' mesh has 315 wavevectors, and a listed mode's share of the heat is that of all its equivalent wavevectors together. The modes nearest Γ also stand for the longer waves that the mesh misses, so their shares, and those of the lowest frequencies, depend on the mesh. The four-phonon rates are sampled at random, so the lifetime and share of a mode that is scattered mostly that way can be far off.", "Tunnelling between branches is in the conductivity, and is left out of the shares of the heat and of the medians.", "Hydrogen's zero-point motion is large, and its effect on the force constants is left out. In our test, r²SCAN gave LiH 1.5 times its measured conductivity, and NaH 3 times a pressed pellet's.", "Wavevectors q are in the reciprocal axes of the conventional cell.", "The remaining notes are on the crystal's structure and ground state.", "The gap in r²SCAN is typically 20 to 30% too narrow, by our tests."], "caution": "Some of these results are doubtful; see the notes after them.", "values": {"conductivity_W_per_m_K": 2.7, "conductivity_by_axis_W_per_m_K": {"a": 3.6, "b": 2.9, "c": 1.6}, "isotopically_pure_conductivity_W_per_m_K": 2.7, "conductivity_in_100_nm_grains_W_per_m_K": 2.3, "conductivity_by_axis_within_one_100_nm_grain_W_per_m_K": {"a": 3.2, "b": 2.5, "c": 1.2}, "frequency_below_which_heat_is_carried_in_100_nm_grains_cm-1": {"50%": 97, "90%": 478}, "percent_of_heat_by_the_lowest_three_branches_in_100_nm_grains": 42, "lattice_thermal_diffusivity_mm2_per_s": 1.3, "isochoric_heat_capacity_MJ_per_m3_K": 2.03, "heat_carriers": {"median_free_path_nm": 6.3, "median_speed_km_per_s": 2.4, "median_lifetime_ps": 3.0, "percent_of_heat_capacity_that_carries_half_the_heat": 2.7}, "heat_carriers_along_the_best_direction": {"median_speed_km_per_s": 2.0, "median_lifetime_ps": 2.1, "percent_of_heat_capacity_that_carries_half_the_heat": 3.0}, "heat_carriers_along_the_worst_direction": {"median_speed_km_per_s": 2.2, "median_lifetime_ps": 7.0, "percent_of_heat_capacity_that_carries_half_the_heat": 0.25}, "frequency_below_which_heat_is_carried_cm-1": {"50%": 77, "90%": 456}, "percent_of_heat_by_frequency_cm-1": {"0 to 100": 58, "100 to 200": 14, "200 to 300": 8, "300 to 400": 6, "400 to 500": 6, "500 to 600": 5, "over 600": 3}, "percent_of_heat_by_branch": {"1": 12, "2": 21, "3": 16, "4": 5, "5": 4, "6": 2, "7 to 66": 39}, "modes_that_carry_the_most_heat": [{"branch": 2, "at": "q = (0, 1/7, 0)", "equivalent_wavevectors": 2, "frequency_cm-1": 27, "speed_km_per_s": 3.3, "lifetime_ps": 32, "percent_of_heat": 2.6}, {"branch": 3, "at": "q = (1/9, 0, 0)", "equivalent_wavevectors": 2, "frequency_cm-1": 51, "speed_km_per_s": 5.4, "lifetime_ps": 10, "percent_of_heat": 2.6}, {"branch": 3, "at": "q = (0, 0, 1/5)", "equivalent_wavevectors": 2, "frequency_cm-1": 37, "speed_km_per_s": 4.9, "lifetime_ps": 13, "percent_of_heat": 2.4}, {"branch": 2, "at": "q = (1/9, 0, 0)", "equivalent_wavevectors": 2, "frequency_cm-1": 30, "speed_km_per_s": 3.3, "lifetime_ps": 21, "percent_of_heat": 2.0}, {"branch": 1, "at": "q = (1/9, 0, 0)", "equivalent_wavevectors": 2, "frequency_cm-1": 28, "speed_km_per_s": 3.4, "lifetime_ps": 20, "percent_of_heat": 2.0}, {"branch": 2, "at": "q = (0, 0, 1/5)", "equivalent_wavevectors": 2, "frequency_cm-1": 28, "speed_km_per_s": 3.7, "lifetime_ps": 18, "percent_of_heat": 1.9}, {"branch": 2, "at": "q = (0, 1/7, 1/5)", "equivalent_wavevectors": 2, "frequency_cm-1": 34, "speed_km_per_s": 3.6, "lifetime_ps": 17, "percent_of_heat": 1.7}, {"branch": 1, "at": "q = (0, 1/7, 1/5)", "equivalent_wavevectors": 2, "frequency_cm-1": 26, "speed_km_per_s": 3.1, "lifetime_ps": 22, "percent_of_heat": 1.6}], "heat_capacity_weighted_anharmonic_linewidth_percent_of_frequency": 2.4, "cubic_forces_at_classical_thermal_displacements_percent_of_harmonic": 13, "four_phonon_percent_of_heat_carrying_phonons_scattering": 20, "tunnelling_percent_of_conductivity": 14}, "structure": {"cell": {"a": 4.614, "b": 6.613, "c": 9.024, "alpha": 75.14, "beta": 85.55, "gamma": 75.82}, "sites": [["Ba", "1a", 0, 0, 0], ["H", "2i", 0.4582, 0.4583, 0.1693], ["Si", "1b", 0, 0, 0.5], ["P", "2i", 0.0954, 0.5614, 0.7376], ["P", "2i", 0.4138, 0.1687, 0.6651], ["O", "2i", 0.0736, 0.2285, 0.3642], ["O", "2i", 0.1137, 0.5613, 0.1658], ["O", "2i", 0.1491, 0.0743, 0.6483], ["O", "2i", 0.2884, 0.4258, 0.6267], ["O", "2i", 0.3206, 0.6118, 0.8349], ["O", "2i", 0.3542, 0.8524, 0.4616], ["O", "2i", 0.4871, 0.9093, 0.172]], "relaxed_in": "r²SCAN", "starting_structure": "a measured one from the Crystallography Open Database"}, "ground_state": {"method": "r²SCAN", "program": "dft", "energy_above_hull_meV_per_atom": 0, "magnetic_order": "none"}, "notes_on_the_results": {"notes": ["The conductivity would be 27% higher without four-phonon scattering, and unchanged in the relaxation-time approximation.", "Our own correction for the longest sound waves, which phono3py's mesh samples poorly, gives 11% of the conductivity.", "The grains' walls are taken to scatter every phonon. The conductivity in grains includes 0.36 W/(m K) of tunnelling, which was calculated again with the walls' scattering added to the modes' widths. The values by axis within one grain include tunnelling.", "Tunnelling isn't calculated again for the mean values without four-phonon scattering and with one isotope of each element, but is held at 0.36 W/(m K).", "By the fitted force constants, the lowest optical mode at Γ is 57 cm⁻¹, with 73% of its kinetic energy on Ba and 16% on O; and the lowest mode of the waves that double the cell, at q = (0, 1/2, 0), is 18 cm⁻¹, with 53% of its kinetic energy on Ba, 31% on O and 11% on P. Under 40 cm⁻¹ the fit can be off by tens of cm⁻¹, and can hide a weak instability. A mode can be low because its atoms are heavy, so these shares needn't show which atom is held most loosely.", "In its harmonic spectrum, by frozen waves, a mode at Γ or on the zone's boundary is too soft, beside the calculation's noise, to be sure of its frequency or that it's real."]}, "run_times": {"this_property": ["Drawing of randomly displaced supercells: 4 s on 4 vCPUs (AMD EPYC).", "r²SCAN single point, 138 runs: from 7 s (88 atoms, 4 k-points) to 17 s (110 atoms, 6 k-points) on 16 vCPUs (AMD EPYC), summing to 23 min.", "r²SCAN single point, 8 runs (66 atoms): from 11 s (3 k-points) to 17 s (4 k-points) on 4 vCPUs (AMD EPYC), summing to 1.9 min.", "r²SCAN DFPT permittivity and Born charges with their ground state (22 atoms, 40 k-points, further k-points of its own for the field's response): 17 s on 16 vCPUs (AMD EPYC).", "phono3py and FourPhonon, phonon Boltzmann transport with three-phonon scattering and randomly sampled four-phonon processes, after a fit of force constants to given forces (22 atoms, 315 three-phonon q-points): 18 min on 16 vCPUs (AMD EPYC).", "Together these used 11 vCPU-hours."]}}